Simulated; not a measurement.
{"formula": "Li3SbO4", "space_group": "P2/c", "property": "lattice thermal conductivity", "of": {"temperature_K": 300}, "method": {"name": "the phonons' Boltzmann equation with three-phonon, four-phonon and isotope scattering, and wave-like tunnelling between branches, on forces from r²SCAN", "program": "The DFT code, phono3py 4.13 and FourPhonon 1.3, with our own scripts for the force constants", "known_error": "In our test of r²SCAN near 300 K on 44 crystals that are bonded in three dimensions, it lay typically 13% above single crystals' measured values and 50% above polycrystals', and one in ten was off by a factor of 2."}, "notes": ["The conductivity is a mean over directions, for the perfect lattice as it is at 0 K, whether or not that survives to this temperature.", "The force constants were fitted to the forces in 86 randomly displaced supercells, with Born charges found by perturbation theory with r²SCAN.", "The strongest bonds set the cubic forces' share, which says little of a loosely held atom.", "The carriers' medians are weighted by the heat that each mode carries, and that of the free path needn't be the product of the other two. These medians follow whichever modes still carry the heat, so more scattering can raise them.", "Branches are counted from the lowest at each wavevector.", "The phonons' mesh has 567 wavevectors, and a listed mode's share of the heat is that of all its equivalent wavevectors together. The modes nearest Γ also stand for the longer waves that the mesh misses, so their shares, and those of the lowest frequencies, depend on the mesh.", "Tunnelling between branches is in the conductivity, and is left out of the shares of the heat and of the medians.", "An element's sites are numbered in the order in which the structure lists them.", "Wavevectors q are in the reciprocal axes of the conventional cell.", "The values leave out spin–orbit coupling.", "The remaining notes are on the crystal's structure and ground state.", "The gap in r²SCAN is typically 20 to 30% too narrow, by our tests."], "values": {"conductivity_W_per_m_K": 4.5, "conductivity_by_axis_W_per_m_K": {"a": 4.0, "b": 4.2, "c": 5.3}, "principal_conductivities_W_per_m_K": [3.9, 4.2, 5.3], "isotopically_pure_conductivity_W_per_m_K": 4.5, "conductivity_in_100_nm_grains_W_per_m_K": 3.2, "conductivity_by_axis_within_one_100_nm_grain_W_per_m_K": {"a": 2.9, "b": 2.8, "c": 3.9}, "frequency_below_which_heat_is_carried_in_100_nm_grains_cm-1": {"50%": 78, "90%": 287}, "percent_of_heat_by_the_lowest_three_branches_in_100_nm_grains": 83, "lattice_thermal_diffusivity_mm2_per_s": 1.4, "isochoric_heat_capacity_MJ_per_m3_K": 3.29, "heat_carriers": {"median_free_path_nm": 36, "median_speed_km_per_s": 4.0, "median_lifetime_ps": 8.1, "percent_of_heat_capacity_that_carries_half_the_heat": 0.39}, "frequency_below_which_heat_is_carried_cm-1": {"50%": 67, "90%": 187}, "percent_of_heat_by_frequency_cm-1": {"0 to 50": 34, "50 to 100": 44, "100 to 150": 12, "150 to 200": 1, "200 to 250": 2, "250 to 300": 1, "300 to 350": 1, "350 to 400": 1, "over 400": 4}, "percent_of_heat_by_branch": {"1": 18, "2": 44, "3": 27, "4": 2, "5": 1, "6": 0, "7 to 48": 9}, "modes_that_carry_the_most_heat": [{"branch": 2, "at": "q = (0, 1/7, 0)", "equivalent_wavevectors": 2, "frequency_cm-1": 35, "speed_km_per_s": 4.4, "lifetime_ps": 62, "percent_of_heat": 5.5}, {"branch": 2, "at": "q = (1/9, 0, −1/9)", "equivalent_wavevectors": 2, "frequency_cm-1": 40, "speed_km_per_s": 4.4, "lifetime_ps": 42, "percent_of_heat": 3.6}, {"branch": 3, "at": "q = (0, 0, 1/9)", "equivalent_wavevectors": 2, "frequency_cm-1": 58, "speed_km_per_s": 7.3, "lifetime_ps": 14, "percent_of_heat": 3.3}, {"branch": 3, "at": "q = (0, 1/7, 0)", "equivalent_wavevectors": 2, "frequency_cm-1": 48, "speed_km_per_s": 5.9, "lifetime_ps": 20, "percent_of_heat": 3.3}, {"branch": 2, "at": "q = (0, 1/7, 1/9)", "equivalent_wavevectors": 4, "frequency_cm-1": 46, "speed_km_per_s": 4.1, "lifetime_ps": 23, "percent_of_heat": 3.0}, {"branch": 3, "at": "q = (0, 1/7, 1/9)", "equivalent_wavevectors": 4, "frequency_cm-1": 72, "speed_km_per_s": 6.4, "lifetime_ps": 8.9, "percent_of_heat": 2.8}, {"branch": 3, "at": "q = (1/9, 0, 0)", "equivalent_wavevectors": 2, "frequency_cm-1": 48, "speed_km_per_s": 6.1, "lifetime_ps": 15, "percent_of_heat": 2.4}, {"branch": 2, "at": "q = (0, 0, 1/9)", "equivalent_wavevectors": 2, "frequency_cm-1": 30, "speed_km_per_s": 4.1, "lifetime_ps": 30, "percent_of_heat": 2.1}], "heat_capacity_weighted_anharmonic_linewidth_percent_of_frequency": 4.0, "cubic_forces_at_classical_thermal_displacements_percent_of_harmonic": 15, "four_phonon_percent_of_heat_carrying_phonons_scattering": 9, "tunnelling_percent_of_conductivity": 11}, "structure": {"cell": {"a": 5.113, "b": 6.079, "c": 5.113, "beta": 108.54}, "sites": [["Li", "2e", 0, 0.0709, 0.25], ["Li", "2e", 0, 0.6469, 0.25], ["Li", "2f", 0.5, 0.8891, 0.25], ["Sb", "2f", 0.5, 0.3555, 0.25], ["O", "4g", 0.255, 0.1386, 0.0227], ["O", "4g", 0.2762, 0.3977, 0.5061]], "relaxed_in": "r²SCAN", "starting_structure": "a measured one from the Crystallography Open Database"}, "ground_state": {"method": "r²SCAN", "program": "dft", "energy_above_hull_meV_per_atom": 0, "magnetic_order": "none"}, "notes_on_the_results": {"notes": ["The direction of the lowest principal value lies 3° from the normal to b and c.", "The conductivity would be 10% higher without four-phonon scattering, and unchanged in the relaxation-time approximation.", "Our own correction for the longest sound waves, which phono3py's mesh samples poorly, gives 16% of the conductivity.", "The grains' walls are taken to scatter every phonon. The conductivity in grains includes 0.52 W/(m K) of tunnelling, which was calculated again with the walls' scattering added to the modes' widths. The values by axis within one grain include tunnelling.", "Tunnelling isn't calculated again for the mean values without four-phonon scattering and with one isotope of each element, but is held at 0.51 W/(m K).", "By the fitted force constants, the lowest optical mode at Γ is 135 cm⁻¹, with 71% of its kinetic energy on Sb, 15% on O (11% on O1) and 14% on Li; and the lowest mode of the waves that double the cell, at q = (1/2, 0, 0), is 76 cm⁻¹, moving the atoms mostly along c, with 68% of its kinetic energy on Sb and 27% on O (18% on O2). A mode can be low because its atoms are heavy, so these shares needn't show which atom is held most loosely.", "A separate calculation of its harmonic spectrum, by frozen waves, found no imaginary mode at its own wavevectors."]}, "run_times": {"this_property": ["Drawing of randomly displaced supercells: 3 s on 4 vCPUs (AMD EPYC).", "r²SCAN single point, 48 runs: from 7 s (48 atoms, 4 k-points) to 17 s (80 atoms, 4 k-points) on 4 vCPUs (AMD EPYC), summing to 11 min.", "r²SCAN single point, 42 runs: from 5 s (64 atoms, 2×2×2 k-mesh) to 12 s (80 atoms, 2×2×2 k-mesh) on 16 vCPUs (AMD EPYC), summing to 6.0 min.", "r²SCAN DFPT permittivity and Born charges with their ground state (16 atoms, 60 k-points, further k-points of its own for the field's response): 11 s on 16 vCPUs (AMD EPYC).", "phono3py and FourPhonon, phonon Boltzmann transport with three-phonon scattering and randomly sampled four-phonon processes, after a fit of force constants to given forces (16 atoms, 567 three-phonon q-points): 12 min on 16 vCPUs (AMD EPYC).", "Together these used 5.6 vCPU-hours."]}}